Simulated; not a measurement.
{"fragment": "SiH3CH3", "formula": "SiCH6", "covered_by": "Me-amd*, 4 in the cell, or 2.7 a nm²", "abbreviations": {"Me-amd": "N,N'-dimethylacetamidinate, C4H9N2"}, "face": "CoSi₂(111)", "about": "Part of a network of reactions for the thermal atomic layer deposition of CoSi2 on itself. The slab was cut from the crystal at rev-vdW-DF2's lattice (a = 5.349 Å), and is 10.7 Å thick, with its lowest 50% of atoms held and Si outermost. In rev-vdW-DF2 it had the lowest surface energy of 18 endings of 9 low-index faces that aren't polar, each in its smallest cell, at chemical potentials midway between those of the film's equilibria with its two neighbouring solids. In rev-vdW-DF2's tests of this slab with Cl, CO and an adatom, a finer k-mesh than the energies' moved an energy of adsorption by up to 0.02 eV (1.6%), a wider cell (where the site was the same) by 0.01 eV (1.2%), and more held layers by 0.09 eV (7.5%), where the percentages are of those energies' mean size.", "method": "Plane-wave PAW DFT in our DFT code. rev-vdW-DF2 made the structures and vibrations, from starts that learned potentials proposed, and r²SCAN+rVV10, optB88-vdW and RPBE are single points on those structures. optB88-vdW is close kin to rev-vdW-DF2, so their agreement shows little. RPBE has no dispersion, so it binds large fragments too weakly, to the slab and to each other. A star marks what is adsorbed. Energies are electronic, with no zero-point energy unless they say so. PET-MAD ran with D3 dispersion. The slab is Co48Si96, with its lowest 72 atoms held, in a cell of 1.49 nm² by 30 Å, with a dipole correction. Its k-mesh is 2×2 shifted for structures and 3×3 shifted for energies, which are extrapolated from a Gaussian smearing of 0.2 eV. Each energy had a search for lower electronic states. rev-vdW-DF2's also tested for a magnet, and the other methods have spin only where it found one. In a bond or a structure the slab's atoms are marked (s) and the layer's (l), and z is from the slab's highest atom under the layer alone. Atoms count as bonded within 1.22 times the sum of their covalent radii plus 0.1 Å, and hollows of different stacking aren't told apart. Wavenumbers are with the slab held still, so by the reduced mass the stretch of a bond to one of its atoms is too low, by up to about half where that atom is much the lighter. The layer is held still too, so the stretch of a heavy atom's bond to one of its light atoms can be several times too low. The layer's copies are spectators, and whatever the equation names is added to them. Every structure has that same count, which stay whole on the slab but are arranged anew, and its energy is taken against the layer alone, as its own search arranged it, which needn't be the lowest way. What is added can squeeze the spectators into the rest of a small cell, which can cost more than on a wide face at this coverage. Only a metal atom that is added, bare or in a complex, may bond to spectators, and not if one of its ligands is their like. Any other bond to one counts as another species, and so as another step. Whether such a layer would form, or last at a process's temperature, isn't tested here.", "the_layer_alone_in_rev-vdW-DF2": {"copies_by_their_bonds": {"N to 1 Co; N to 1 Si": 3, "N to 1 Co and 1 Si; N to 1 Si": 1}}, "known_errors": ["Against 9 binding energies of H, O and small molecules on Ru, Rh and Ir, derived from measurements, the mean absolute error was 0.33 eV (29% of the mean size) in rev-vdW-DF2, 0.49 (43%) in r²SCAN+rVV10, 0.33 (29%) in optB88-vdW and 0.29 (25%) in RPBE. In rev-vdW-DF2, all of them were too strong. RPBE's error is mostly that of NH₃ and two alkanes, which it binds too weakly or not at all. In rev-vdW-DF2, 7 differences between them of over 0.2 eV (0.61 on average) were 25% off, and 100% had the right sign. So rev-vdW-DF2 missed our pass mark (0.2 eV and 25%, with differences under 50% off and 85% right in sign). Trends between faces are barely tested. No measured case had a halogen, a precursor or a large ligand, or was on Mo or a compound.", "That check is of clean faces. Among spectators only two values were checked, water's binding among O on Ru and CO's barrier to burning among O on Rh (with 0.44 of a layer, against the measured 0.5), and the mean absolute error was 0.18 eV (20% of the mean size) in rev-vdW-DF2, 0.33 (37%) in r²SCAN+rVV10, 0.18 (21%) in optB88-vdW and 0.27 (30%) in RPBE. These are too few for a pass.", "A lower arrangement may exist. A fragment that is no step's reactant has seldom had such a start.", "Of 161 random states and tops on covered faces, a search twice as long from another seed found one lower by over 0.1 eV for 29 (18%), by 1.12 eV at most, and only a higher one for 25. It found one for 1 of the 2 that had none.", "In 14 random cases with no spin in the narrower cells, VASP's r²SCAN+rVV10 gave the saddles' heights over their two ends within 0.008 eV of this program's on average (1.0% of their mean size), and 0.04 eV at worst."], "search": "The learned potential PET-MAD relaxed 56 starts, and then 48 changes to the lowest. The starts brought the free molecule down onto the layer or into a hole in it, or took its poses from the clean face, so a lower form may lie behind a barrier. Another learned potential relaxed the lowest again. DFT relaxed 4 of the proposed structures.", "reaction": "SiH3CH3(g) → SiH3CH3*", "its_energy_eV": {"covered": {"rev-vdW-DF2": -0.46, "r²SCAN+rVV10": -0.47, "optB88-vdW": -0.59, "RPBE": 0.22, "range": "0.81 eV, 186% of their mean size (0.13 eV without RPBE)", "signs": "differ, but only by RPBE's"}, "clean": {"rev-vdW-DF2": -0.28, "r²SCAN+rVV10": -0.28, "optB88-vdW": -0.35, "RPBE": 0.14}}, "rise_from_the_clean_face_eV": {"rev-vdW-DF2": -0.19, "r²SCAN+rVV10": -0.2, "optB88-vdW": -0.25, "RPBE": 0.08, "range": "0.33 eV, 183% of their mean size (0.06 eV without RPBE)", "signs": "differ, but only by RPBE's"}, "in_rev-vdW-DF2": {"bonded": "it lies clear of the slab", "bonded_on_the_clean_face": "no bond to the slab", "bonds_to_the_slab_Å": "none, and the nearest contact is 3.11 Å", "own_bonds_Å": {"C1–H2": 1.1, "C1–H3": 1.1, "C1–H4": 1.1, "C1–Si5": 1.88, "Si5–H6": 1.5, "Si5–H7": 1.49, "Si5–H8": 1.49}, "bader_charge_e": -0.03, "bader_charges_e": {"C1": -0.73, "H2": -0.0, "H3": 0.05, "H4": -0.01, "Si5": 2.66, "H6": -0.68, "H7": -0.66, "H8": -0.66}, "work_function_eV": {"the_layer_alone": 2.41, "with_it": 2.57}, "wavenumbers_cm-1": "38 49 60 69 72 131 220 511 520 691 858 863 903 918 925 1238 1403 1408 2113 2152 2161 2925 3000 3012", "to_the_nearest_spectators_Å": ["H4–H(l) 2.32", "H2–H(l) 2.50", "H8–H(l) 3.23"], "structure_Å": "C1 0.00 0.00 3.71; H2 0.57 0.84 4.14; H3 -0.10 0.18 2.62; H4 -1.00 -0.01 4.16; Si5 0.88 -1.63 4.00; H6 0.96 -1.92 5.48; H7 0.17 -2.76 3.35; H8 2.28 -1.56 3.49; H(l) -2.56 -1.22 2.94; H(l) 2.74 1.54 3.12; H(l) 5.32 -2.35 2.73"}, "notes": ["Some of the clean face's values are from a cell of another width."], "run_times": ["a search for a fragment's layers with the learned potential PET-MAD (249 atoms): 7,604 s on 16 vCPUs (AMD EPYC).", "anneals by molecular dynamics, and relaxations with a learned potential, and not DFT (204 atoms): 134 s on one shared H100.", "relaxations with a learned potential, and not DFT, 2 runs (204 to 212 atoms): 2 s each on one shared H100.", "rev-vdW-DF2 relaxation of a slab in our DFT code, 9 runs (204 to 212 atoms): 276 to 950 s each on 16 vCPUs (AMD EPYC, Intel Xeon).", "rev-vdW-DF2 single point on a slab in our DFT code, with a search for lower electronic states, 3 runs (204 to 212 atoms): 336 to 492 s each on 32 vCPUs (AMD EPYC, Intel Xeon).", "a search for a fragment's poses with the learned potential PET-MAD (152 atoms): 346 s on 16 vCPUs (Intel Xeon).", "a search for a fragment's poses among spectators with the learned potential PET-MAD (212 atoms): 1,442 s on 16 vCPUs (AMD EPYC).", "r²SCAN+rVV10 single point on a slab in our DFT code, with a search for lower electronic states, 3 runs (204 to 212 atoms): 187 to 687 s each on 32 vCPUs (AMD EPYC, Intel Xeon).", "optB88-vdW single point on a slab in our DFT code, with a search for lower electronic states, 3 runs (204 to 212 atoms): 59 to 94 s each on 32 vCPUs (AMD EPYC).", "RPBE single point on a slab in our DFT code, with a search for lower electronic states, 3 runs (204 to 212 atoms): 142 to 155 s each on 32 vCPUs (Intel Xeon).", "rev-vdW-DF2 single point on a slab in our DFT code, with a search for lower electronic states, 2 runs (204 atoms): 57 to 116 s each on 16 vCPUs (AMD EPYC, Intel Xeon).", "rev-vdW-DF2 force constants of an adsorbate by finite differences in our DFT code, 2 runs (212 atoms): 903 to 1,979 s each on 16 vCPUs (AMD EPYC, Intel Xeon)."]}